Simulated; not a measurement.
{"formula": "CrBr3", "space_group": "R-3", "property": "relaxed structure and ground state", "method": {"name": "PBE", "program": "dft", "in_general": "The crystal is relaxed with density functional theory in a plane-wave PAW code, using PBE, a GGA functional, with spin. DFT starts from a learned potential's guess (PET-MAD or PET-OMat) where that lies near the starting structure, and from the starting structure too where the guess goes far. A few collinear magnetic orders are tried wherever a moment survives, and the relaxation keeps the starting symmetry unless such an order lowers it. All this is at 0 K, for perfectly ordered crystals, without zero-point energy, spin–orbit coupling, a Hubbard U or long-range dispersion forces.", "caveats": ["It is sometimes given in P3, a subgroup of this structure's R-3."]}, "caution": "Some of these results are doubtful; see the notes after them.", "values": {"volume_Å3_per_atom": 31.94, "density_g_per_cm3": 3.79, "formation_energy_eV_per_atom": -0.812, "band_gap_eV": 1.5, "least_direct_gap_eV": 1.53, "magnetic_order": "ferromagnetic", "net_spin_moment_μB_per_formula_unit": 3.0, "largest_atomic_spin_moment_μB": 2.8}, "structure": {"cell": {"a": 6.441, "c": 21.339}, "sites": [["Cr", "6c", 0, 0, 0.1666], ["Br", "18f", -0.0258, 0.3076, 0.0993]], "relaxed_in": "PBE", "starting_structure": "a measured one from the Crystallography Open Database", "before_relaxation": {"space_group": "R-3", "cell": {"a": 6.26, "c": 18.2}, "sites": [["Cr", "6c", 0, 0, 0.1667], ["Br", "18f", 0, 0.3333, 0.0887]]}}, "measured": ["Measured at an unlisted temperature: a = 6.260 Å and c = 18.200 Å (Kongelige Norske Videnskapers Selskab, Forhandlinger 5, 42, 1932; COD 1010151). Cells that old were often given in kX units, and so may be 0.2% too short. The relaxed volume is 24.1% larger. In the measured cell, the relaxed fractional coordinates put every atom within 0.26 Å of its measured place."], "notes_on_the_results": {"notes": ["Relaxed CrBr₃: space group R-3, 8 atoms in the primitive cell, 31.94 Å³ per atom, 3.79 g/cm³", "Neighbours: Cr has 6 Br at 2.52 Å [CrBr₆ octahedron, angles 85 to 94°]. Br has 2 Cr at 2.52 Å (95° apart). The shortest Cr–Cr distance is 3.72 Å.", "The strongest bonds, judged by their lengths, form layers, and the shortest contact between those is Br–Br at 4.72 Å.", "DFT ends in this structure both from the starting structure and from a learned potential's guess.", "Formation energy: −0.812 eV per atom, from antiferromagnetic bcc Cr (space group Im-3m) and solid Br₂ (space group Cmce).", "Magnetism: undecided, since the lowest states are too close to rank with confidence. One has opposed spins and no net moment, and the results here are for another, which is ferromagnetic, with a net moment of 3.00 μB per formula unit (μ₀M = 0.274 T). The moments within atomic spheres, whose radii are about 0.4 of each atom's shortest bond and so grow with it, are Cr 2.80, Br −0.03 μB.", "This is the lowest state found from 15 collinear starts. On the structure relaxed from parallel spins, rougher runs with fewer k-points give the states these energies in meV per Cr, by the share of Cr–Cr pairs that are opposed: parallel, 0; none at 3.72 Å, all at 7.11 Å and none at 7.44 Å, +0.1; 1/3 at 3.72 Å, none at 7.11 Å and all at 7.44 Å, +6.4; 1/3 at 3.72 Å, all at 7.11 Å and all at 7.44 Å, +6.4; all at 3.72 Å, none at 7.11 Å and all at 7.44 Å, +13.3. With the full k-points, and relaxed only where that promised a gain, the best other state lies 0.1 meV per Cr higher. The gap depends on the order: in PBE and on the same k-points, the other state, with opposed spins and no net moment, has a gap that is 0.05 eV wider. The list leaves out further states, from +6.7 up.", "Band gap (PBE): 1.50 eV, indirect, from the zone-boundary point k = (0.5, 0, 0.5) to the zone-boundary point k = (0, 0.5, 1). Both edges belong to the majority spin. The least direct gap within one spin is 1.53 eV, at the zone-boundary point k = (0, 0.5, 1). Here k is in the reciprocal axes of the conventional cell."], "on_the_method": {"caveats": ["Its layers, chains or molecules are all but unbound in this functional, so its volume probably depends on where the relaxation stopped."]}}, "run_times": {"this_calculation": ["PBE single point, 17 runs: from 3 s (8 atoms, 25 k-points, light settings) to 10 s (16 atoms, 16 k-points, spin-polarised, light settings) on 4 vCPUs (AMD EPYC), summing to 1.8 min.", "PBE single point, 2 runs (spin-polarised, light settings): 6 s (32 atoms, 8 k-points) and 7 s (16 atoms, 64 k-points) on 16 vCPUs (AMD EPYC).", "PBE relaxation, 3 runs (8 atoms, spin-polarised): from 4 s (25 k-points, 2 steps) to 18 s (50 k-points, 10 steps) on 4 vCPUs (AMD EPYC), summing to 36 s.", "PBE relaxation, 2 runs (spin-polarised, 2 steps): 5 s (8 atoms, 196 k-points) and 5 s (16 atoms, 98 k-points) on 16 vCPUs (AMD EPYC).", "PBE single point with band energies, 2 runs (8 atoms, 196 k-points, spin-polarised): 9 s (bands at 66 k-points) and 12 s (bands at 60 k-points) on 16 vCPUs.", "Together these used 21 vCPU-minutes."]}}